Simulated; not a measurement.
{"formula": "Ba2BiSbO6", "space_group": "R-3", "property": "Seebeck coefficient against doping and temperature", "of": {"carriers": "holes"}, "method": {"name": "Boltzmann equation at a constant relaxation time, on HSE06's bands with spin–orbit coupling, as our own script fitted them to its levels and r²SCAN's", "program": "The DFT code and BoltzTraP2 26.3.1", "known_error": "In our only tests with gaps over 1 eV in r²SCAN, on three oxides and TiCoSb, whose gaps reach 2.2 eV, it fell short of all 14 measured coefficients, typically by a third."}, "notes": ["BoltzTraP2 interpolated the bands from 478 k-points that symmetry leaves distinct, and misses further points near the edges by about 1 meV.", "Each mass is that of one parabolic band with as many holes and the same conductivity or Seebeck coefficient.", "The values without an axis are for grains of all orientations side by side.", "While one sign of carrier conducts, the coefficient depends on how the relaxation time changes with energy, and not on its length. The second set of values has scattering in proportion to the density of states, which in doped crystals missed measurements by more, nearly always falling short, and sometimes had the wrong sign.", "The highest power factor is sought among the dopings of 10¹⁷ to 10²¹ per cm³ that give the coefficient the carriers' own sign, and leave the Fermi level within 0.5 eV of the gap.", "Doping only moves the Fermi level in the static crystal's bands, which is crude at 10²¹ per cm³. Phonon drag and polarons are left out, and whether the crystal can be so doped or so heated isn't calculated.", "The remaining notes are on the crystal's structure and ground state.", "With spin–orbit coupling a gap in r²SCAN is usually too narrow, so it needn't be nearer the real one than the gap without."], "structure": {"cell": {"a": 6.08, "c": 14.73}, "sites": [["Ba", "6c", 0, 0, 0.251], ["Bi", "3a", 0, 0, 0], ["Sb", "3b", 0, 0, 0.5], ["O", "18f", 0.027, 0.4679, 0.2448]], "relaxed_in": "r²SCAN", "starting_structure": "a measured one from the Crystallography Open Database"}, "values": {"net_doping_per_cm3": [1e+18, 1e+19, 1e+20, 1e+21], "seebeck_coefficient_microvolt_per_K": {"300 K": [615, 417, 227, 67], "600 K": [695, 497, 300, 110], "900 K": [730, 532, 334, 137]}, "seebeck_coefficient_with_scattering_by_density_of_states_microvolt_per_K": {"300 K": [557, 360, 178, 68], "600 K": [666, 468, 275, 110], "900 K": [718, 520, 324, 139]}, "seebeck_coefficient_by_axis_microvolt_per_K": {"a": {"300 K": [615, 418, 227, 67], "600 K": [695, 497, 300, 110], "900 K": [731, 532, 334, 137]}, "c": {"300 K": [614, 416, 226, 67], "600 K": [694, 496, 299, 110], "900 K": [730, 532, 334, 137]}}, "conductivity_over_relaxation_time_1e18_per_ohm_m_s": {"300 K": [0.04, 0.4, 4.0, 38], "600 K": [0.038, 0.38, 3.8, 36], "900 K": [0.037, 0.37, 3.7, 35]}, "conductivity_over_relaxation_time_by_axis_1e18_per_ohm_m_s": {"a": {"300 K": [0.041, 0.41, 4.0, 38], "600 K": [0.039, 0.39, 3.9, 37], "900 K": [0.037, 0.37, 3.7, 35]}, "c": {"300 K": [0.04, 0.4, 3.9, 37], "600 K": [0.038, 0.38, 3.7, 35], "900 K": [0.036, 0.36, 3.6, 34]}}, "fermi_level_below_the_valence_band_top_eV": {"300 K": [-0.12, -0.06, 0.01, 0.13], "600 K": [-0.29, -0.17, -0.05, 0.13], "900 K": [-0.48, -0.31, -0.12, 0.11]}, "conductivity_mass_in_electron_masses": {"300 K": [0.7, 0.7, 0.71, 0.75], "600 K": [0.73, 0.73, 0.74, 0.78], "900 K": [0.77, 0.77, 0.77, 0.81]}, "seebeck_mass_in_electron_masses": {"300 K": [2.6, 2.6, 2.6, 2.3], "600 K": [2.4, 2.4, 2.4, 2.0], "900 K": [2.1, 2.1, 2.1, 1.8]}, "highest_power_factor_over_relaxation_time_1e10_W_per_m_K2_s": {"300 K": 25, "600 K": 51, "900 K": 70}, "doping_at_that_power_factor_per_cm3": {"300 K": 3e+20, "600 K": 5e+20, "900 K": 6e+20}, "seebeck_coefficient_at_that_power_factor_microvolt_per_K": {"300 K": 140, "600 K": 166, "900 K": 176}, "gap_of_these_bands_eV": 2.58}, "ground_state": {"method": "r²SCAN", "program": "dft", "energy_above_hull_meV_per_atom": 0, "magnetic_order": "none"}, "notes_on_the_results": {"notes": ["The bands are r²SCAN's, corrected by a fit to HSE06's own levels at 49 k-points. Near the edges the fit misses a point that is left out of it by about 1 meV, on average.", "The bands have a gap of 2.58 eV, against a gap of 2.07 eV in r²SCAN with spin–orbit coupling.", "Within 0.3 eV of their top, the valence bands have maxima at the zone-boundary point k = (0, 0.5, 1) (3 valleys). Here k is in the reciprocal axes of the conventional cell. Valleys with a barrier of under 15 meV between them count as one.", "The remaining notes are on the crystal's structure and ground state.", "Without spin–orbit coupling, a wide gap in r²SCAN of an oxide of Bi is typically within about 10% of the measured edge of absorption."]}, "run_times": {"this_property": ["r²SCAN+SOC single point with band energies, 6 runs (10 atoms, 4×4×4 k-mesh): from 6 s (bands at 6 k-points) to 25 s (bands at 132 k-points) on 16 vCPUs (AMD EPYC), summing to 1.8 min.", "Gaussian-process model of a hybrid's correction to the bands, 3 runs: 1 to 2 s each on 4 vCPUs (AMD EPYC), summing to 4 s.", "HSE06+SOC single point with band energies, 2 runs (10 atoms, 3×3×3 k-mesh, light settings): 82 s (bands at 19 k-points) and 95 s (bands at 24 k-points) on 16 vCPUs (AMD EPYC).", "BoltzTraP2, band interpolation and Boltzmann transport (10 atoms, 2 bands, 478 irreducible k-points): 4 s on 4 vCPUs (AMD EPYC).", "BoltzTraP2, band interpolation and search for valleys (10 atoms, 2 bands, 478 irreducible k-points): 3 s on 4 vCPUs (AMD EPYC).", "Together these used 76 vCPU-minutes."]}}